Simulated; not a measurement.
{"formula": "Y3Fe7B2", "space_group": "R-3m", "property": "magnetic moments under pressure", "method": {"name": "r²SCAN, from cells of slightly less and more volume with the shape and atoms relaxed, at 0 K", "program": "dft", "known_error": "In our tests of r²SCAN on three strongly magnetic metals, the net moment's fall with pressure was within 12% of the measured one in two of them, but three times too small in YFe₂, and in 29 crystals whose d ln m/d ln V was 1 or more, another meta-GGA found no magnetic order in half, and typically differed by a factor of two in the rest."}, "notes": ["The remaining notes are on the crystal's structure and ground state.", "r²SCAN puts the magnetic metals Cr, Fe and Co too low in energy beside many of their compounds, so one that has been made can seem unstable, most of all where that element is among its competing phases.", "r²SCAN can give a metal moments that are too large, or that the real one lacks, and can choose the wrong order."], "caution": "The crystal's structure or ground state is in some doubt; see the notes after the results.", "values": {"log_moment_slope_with_log_volume": 0.95, "hydrostatic_bulk_modulus_GPa": 117}, "structure": {"cell": {"a": 5.199, "c": 21.851}, "sites": [["Y", "3a", 0, 0, 0], ["Y", "6c", 0, 0, 0.1429], ["Fe", "3b", 0, 0, 0.5], ["Fe", "18h", 0.1643, 0.8357, 0.4019], ["B", "6c", 0, 0, 0.3317]], "relaxed_in": "r²SCAN", "starting_structure": "a calculated one from the Alexandria database"}, "ground_state": {"method": "r²SCAN", "program": "dft", "energy_above_hull_meV_per_atom": 52, "magnetic_order": "antiferromagnetic", "kind_of_order_is_decided_in_this_method": false}, "notes_on_the_results": {"notes": ["With 2% less and more volume (steps of 0.02 in ln V), and the shape and atoms relaxed, in the same magnetic order, the pressure changes by +2.44 and −2.25 GPa, which is a bulk modulus of 117 GPa. Each 1% of volume changes a by 0.37% and c by 0.27%.", "The integral of the spin density's size, which is 1.78 μB per atom, changes by −1.93% when squeezed and by +1.86% when stretched, so d ln m/d ln V is 0.95.", "The remaining notes are on the crystal's structure and ground state.", "The magnetic order is undecided, since the lowest states are too close to rank with confidence."]}, "run_times": {"this_property": ["r²SCAN relaxation in a fixed cell, 5 runs (24 atoms, 338 k-points, spin-polarised): from 40 s (1 step) to 85 s (4 steps) on 16 vCPUs (AMD EPYC), summing to 5.0 min."]}}